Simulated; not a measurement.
{"formula": "BaPt5Au7", "space_group": "Imm2", "property": "optical response and colour of a metal", "method": {"name": "r²SCAN", "program": "dft", "known_error": "In our tests on 21 metals, its reflectance near 633 nm missed the measured one by 4 percentage points in the median, but by 19 to 28 in copper, TiN and AuAl₂, and in an earlier test by 38 in VN."}, "notes": ["The spectrum is that of independent particles, without local fields or spin–orbit coupling. The free electrons' damping isn't calculated, but taken as 0.1 eV. The transitions between bands are smeared by 0.1 eV, and their lifetimes, which would smooth peaks and dips, are left out.", "A reflectance is a flat surface's at normal incidence, and the colour is that of its mirror reflection in daylight. They and ε are means over polarisations. The film is free-standing and has that mean ε, and the sunlight is AM1.5G. The sphere is far smaller than the wavelength, and a value for a range is a mean over photon energy.", "r²SCAN puts the filled d bands of Au too high, so any transitions from them begin too low, in a true metal by some tenths of an eV.", "The lowest plasmon is taken as the first energy at which ε₁ rises through zero with an ε₂ under 2, or under 5 if that zero is sharp."], "structure": {"cell": {"a": 5.507, "b": 9.374, "c": 9.397}, "sites": [["Ba", "2a", 0, 0, 0], ["Pt", "2b", 0, 0.5, 0.2566], ["Pt", "8e", 0.2504, 0.2477, 0.7519], ["Au", "2a", 0, 0, 0.3443], ["Au", "2a", 0, 0, 0.6613], ["Au", "2b", 0, 0.5, 0.727], ["Au", "4d", 0, 0.2786, 0.5013], ["Au", "4d", 0, 0.3461, -0.0009]], "relaxed_in": "r²SCAN", "starting_structure": "a calculated one from the Alexandria database"}, "values": {"unscreened_plasma_energy_of_free_electrons_eV": 4.08, "least_unscreened_plasma_energy_over_polarisations_eV": 3.76, "polarisation_of_plasmon_and_onset": "along a", "lowest_plasmon_eV": null, "interband_onset_eV": null, "reflectance_percent": {"450 nm": 48, "550 nm": 53, "633 nm": 58, "650 nm": 58}, "permittivity_at_633_nm": {"ε1": -4.9, "ε2": 17}, "interband_ε2": {"0.5 eV": 92, "0.75 eV": 48, "1 eV": 36, "1.25 eV": 29, "1.5 eV": 22, "2 eV": 16, "3 eV": 11, "5 eV": 6.0}, "plasmonic_quality_−ε1/ε2_at_633_nm": 0.29, "colour_CIELAB": {"L*": 78, "a*": 2, "b*": 5, "C*": 6}, "sunlight_absorbed_by_an_opaque_piece_percent": 39, "daylight_through_a_10_nm_film_percent": 29, "width_of_hyperbolic_range_eV": 0.0, "absorption_of_a_small_sphere_in_water_um2_per_um3": {"400 to 700 nm": 19, "700 to 1350 nm": 5.2}, "mean_interband_ε2_from_800_to_2500_nm": 41}, "ground_state": {"method": "r²SCAN", "program": "dft", "energy_above_hull_meV_per_atom": 30, "magnetic_order": "none"}, "notes_on_the_results": {"notes": ["The free electrons' plasma energy is 4.08 eV (4.4 along a, 4.0 along b and 3.8 along c). The plasmon is given for light polarised along a, where the crystal conducts best. That polarisation's ε₁ first rises through zero at 7.05 eV, but with an ε₂ of 3.6 that is too damped to count as a plasmon. With such a loss a zero counts only if its width is under a fifth of its energy, and this one's width is more than that energy. That polarisation has no plasmon up to 24 eV.", "For light polarised along a, the ε₂ of the transitions between bands is already over 1 at 0.3 eV, the lowest energy that is looked at, so no onset is given.", "At 633 nm, depending on the polarisation, it reflects 56% along a, 60% along b and 56% along c, a contrast of 4 points.", "The absorption of a small sphere of it in water has no strong, clear peak between 0.5 and 5 eV, but rises to 78 μm² per μm³ by 5 eV. The sphere's plasmon needs ε₁ near −3.5 and a small ε₂.", "From 5.83 eV to 7.04 eV, ε₁ is negative for one polarisation and positive for another, and that is the widest of several such stretches. But to count as hyperbolic it has to be larger in size than ε₂ in both, and no such range is 0.05 eV wide. Within that stretch it comes nearest at 6.20 eV, where ε is −0.55 + 4.2i along a, 0.55 + 4.6i along b and 0.14 + 4.8i along c."]}, "run_times": {"this_property": ["r²SCAN single point with independent-particle optics (13 atoms, 256 k-points, 128-point k-mesh for the optics, 219 bands, k·p interpolation between the k-points): 2.8 min on 4 vCPUs (AMD EPYC)."]}}